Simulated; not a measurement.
{"formula": "Ca2InBi6", "space_group": "C2/m", "property": "optical response and colour of a metal", "method": {"name": "r²SCAN+rVV10", "program": "dft", "known_error": "In our tests on 21 metals, its reflectance near 633 nm missed the measured one by 4 percentage points in the median, but by 19 to 28 in copper, TiN and AuAl₂, and in an earlier test by 38 in VN."}, "notes": ["The spectrum is that of independent particles, without local fields or spin–orbit coupling. The free electrons' damping isn't calculated, but taken as 0.1 eV. The transitions between bands are smeared by 0.1 eV, and their lifetimes, which would smooth peaks and dips, are left out.", "A reflectance is a flat surface's at normal incidence, and the colour is that of its mirror reflection in daylight. They and ε are means over polarisations. The film is free-standing and has that mean ε, and the sunlight is AM1.5G. The sphere is far smaller than the wavelength, and a value for a range is a mean over photon energy.", "The lowest plasmon is taken as the first energy at which ε₁ rises through zero with an ε₂ under 2, or under 5 if that zero is sharp. The strongest peak of energy loss can lie far higher. Over 8 eV ε₁ often grazes zero, so the plasmon can be many eV wide, and another zero could have counted. Its energy hasn't been tested against measurement."], "structure": {"cell": {"a": 17.112, "b": 4.355, "c": 8.744, "beta": 121.41}, "sites": [["Ca", "4i", 0.4352, 0, 0.652], ["In", "2a", 0, 0, 0], ["Bi", "4i", 0.0965, 0, 0.6641], ["Bi", "4i", 0.2082, 0, 0.3172], ["Bi", "4i", 0.351, 0, 0.9935]], "relaxed_in": "r²SCAN+rVV10", "starting_structure": "a calculated one from the Alexandria database"}, "values": {"unscreened_plasma_energy_of_free_electrons_eV": 3.88, "least_unscreened_plasma_energy_over_polarisations_eV": 2.64, "polarisation_of_plasmon_and_onset": "in the direction in which the crystal conducts best", "lowest_plasmon_eV": 12.83, "interband_onset_eV": null, "reflectance_percent": {"450 nm": 62, "550 nm": 65, "633 nm": 66, "650 nm": 66}, "permittivity_at_633_nm": {"ε1": -12, "ε2": 25}, "interband_ε2": {"0.5 eV": 105, "0.75 eV": 55, "1 eV": 41, "1.25 eV": 39, "1.5 eV": 36, "2 eV": 24, "3 eV": 12, "5 eV": 5.5}, "plasmonic_quality_−ε1/ε2_at_633_nm": 0.48, "colour_CIELAB": {"L*": 84, "a*": 0, "b*": 2, "C*": 2}, "sunlight_absorbed_by_an_opaque_piece_percent": 34, "daylight_through_a_10_nm_film_percent": 20, "width_of_hyperbolic_range_eV": 0.0, "absorption_of_a_small_sphere_in_water_um2_per_um3": {"400 to 700 nm": 14, "700 to 1350 nm": 3.8}, "mean_interband_ε2_from_800_to_2500_nm": 49}, "ground_state": {"method": "r²SCAN+rVV10", "program": "dft", "energy_above_hull_meV_per_atom": 121, "magnetic_order": "none"}, "notes_on_the_results": {"notes": ["The free electrons' plasma energy is 3.88 eV (4.4 perpendicular to the ab plane, 4.4 along b and 2.6 along a). The plasmon is given for light polarised in the direction in which the crystal conducts best. With the transitions between bands, the lowest plasmon lies at 12.83 eV, where that polarisation's ε₁ rises through zero and ε₂, with the free electrons' part, is 0.43.", "For light polarised in the direction in which the crystal conducts best, the ε₂ of the transitions between bands is already over 1 at 0.3 eV, the lowest energy that is looked at, so no onset is given. A clear window, in which it stays under 1 just above the plasmon, is looked for only where the plasmon lies under 5 eV.", "At 633 nm, by axis, ε is −22 + 30i at 42° from c, −12 + 24i along b and −1.3 + 21i at 11° from a. Depending on the polarisation, the reflectance runs from 56 to 75%, a contrast of 19 points.", "The absorption of a small sphere of it in water has no strong, clear peak between 0.5 and 5 eV, but rises to 98 μm² per μm³ by 5 eV. The sphere's plasmon needs ε₁ near −3.5 and a small ε₂.", "From 0.86 eV to 1.64 eV, ε₁ is negative for one polarisation and positive for another, and that is the widest of several such stretches. But to count as hyperbolic it has to be larger in size than ε₂ in both, and no such range is 0.05 eV wide. Within that stretch it comes nearest at 1.08 eV, where ε is −21 + 49i nearly perpendicular to the ab plane and 9.5 + 32i at 6° from a."]}, "run_times": {"this_property": ["r²SCAN+rVV10 single point with independent-particle optics (9 atoms, 225 k-points, 148 bands, k·p interpolation between the k-points): 44 s on 16 vCPUs (AMD EPYC)."]}}